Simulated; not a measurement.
{"formula": "NbAgAu2", "space_group": "P4/mmm", "property": "electric field gradients and quadrupole couplings", "method": {"name": "r²SCAN", "program": "dft", "known_error": "These runs use's own PAW data, which differ from the ground state's."}, "notes": ["The gradients are for atoms at rest. Vzz is the tensor's principal value of largest size. A coupling is the size of eQVzz/h, for the isotope's tabulated quadrupole moment Q (Stone, IAEA, INDC(NDS)-0833, 2021).", "Spin–orbit coupling is left out, which can move the gradients at and beside Au. In our tests it moved some heavy elements' by next to nothing, and Bi's in Bi₂Se₃ by over half."], "caution": "Some of these results are doubtful; see the notes after them.", "values": {"sites": {"Nb": {"Vzz_1e21_V_per_m2": 2.04, "asymmetry": 0.0, "isotope": "93Nb", "quadrupole_coupling_size_MHz": 15.8, "highest_NQR_line_MHz": 2.63}, "Ag": {"Vzz_1e21_V_per_m2": 1.98, "asymmetry": 0.0}, "Au": {"Vzz_1e21_V_per_m2": -3.81, "asymmetry": 0.0, "Vzz_axis": "along c", "isotope": "197Au", "quadrupole_coupling_size_MHz": 50.4, "highest_NQR_line_MHz": 25.2}}}, "structure": {"cell": {"a": 2.903, "c": 8.25}, "sites": [["Nb", "1a", 0, 0, 0], ["Ag", "1b", 0, 0, 0.5], ["Au", "2h", 0.5, 0.5, 0.2458]], "relaxed_in": "r²SCAN", "starting_structure": "a calculated one from the Alexandria database"}, "ground_state": {"method": "r²SCAN", "program": "dft", "energy_above_hull_meV_per_atom": 19, "magnetic_order": "none"}, "notes_on_the_results": {"notes": ["By Löwdin's projections in the DFT code, Au's d orbitals hold 9.64 electrons, and dxy + dx²−y² − (dxz + dyz)/2 − dz² is +0.01, with z along the axis of Vzz. These counts move charge from anions to cations, so they compare only between sites with like neighbours, and to about 0.03 electron. A positive imbalance makes Vzz more positive, but uneven p orbitals, which aren't counted, often outweigh it.", "The gradient at Au is less sure than the known error says. Those of linear gold(I) were 11 to 38% too small, and those of square-planar gold(III) up to 1.9 mm/s off, most of all where the measured one is near zero.", "At Nb and Ag, a coarser mesh of k-points may change the gradient by up to a quarter, or by 0.04 × 10²¹ V/m² where it is small."]}, "run_times": {"this_property": ["r²SCAN single point with electric field gradients (4 atoms, 14,112 k-points): 2.4 min on 4 vCPUs (Intel Xeon).", "r²SCAN single point with electric field gradients on a coarser k-mesh as a check (4 atoms, 5,488 k-points): 30 s on 4 vCPUs (Intel Xeon).", "r²SCAN single point (4 atoms, 3,072 k-points): 16 s on 4 vCPUs (AMD EPYC).", "Together these used 13 vCPU-minutes."]}}